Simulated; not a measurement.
{"formula": "Sr2AlGeP", "space_group": "P2_1/m", "property": "lattice thermal conductivity", "of": {"temperature_K": 300}, "method": {"name": "the phonons' Boltzmann equation with three-phonon, four-phonon and isotope scattering, and wave-like tunnelling between branches, on forces from r²SCAN+rVV10", "program": "The DFT code, phono3py 4.13 and FourPhonon 1.3, with our own scripts for the force constants", "known_error": "In our test of r²SCAN near 300 K on 44 crystals that are bonded in three dimensions, it lay typically 13% above single crystals' measured values and 50% above polycrystals', and one in ten was off by a factor of 2."}, "notes": ["The crystal is taken as perfectly ordered, and any mixing of its elements on one kind of site, as in a solid solution, would usually lower the conductivity, and greatly if their masses differ widely.", "The conductivity is a mean over directions, for the perfect lattice as it is at 0 K, whether or not that survives to this temperature.", "The force constants were fitted to the forces in 142 randomly displaced supercells, with Born charges found by perturbation theory with r²SCAN.", "The strongest bonds set the cubic forces' share, which says little of a loosely held atom.", "The carriers' medians are weighted by the heat that each mode carries, and that of the free path needn't be the product of the other two. These medians follow whichever modes still carry the heat, so more scattering can raise them.", "The carriers' speed along a direction is only its part that way, and the figures that name no direction are of the mean.", "Branches are counted from the lowest at each wavevector.", "The phonons' mesh has 945 wavevectors, and a listed mode's share of the heat is that of all its equivalent wavevectors together. The modes nearest Γ also stand for the longer waves that the mesh misses, so their shares, and those of the lowest frequencies, depend on the mesh.", "Tunnelling between branches is in the conductivity, and is left out of the shares of the heat and of the medians.", "An element's sites are numbered in the order in which the structure lists them.", "Wavevectors q are in the reciprocal axes of the conventional cell."], "caution": "The crystal's structure or ground state is in some doubt; see the notes after the results.", "structure": {"cell": {"a": 7.521, "b": 4.246, "c": 9.296, "beta": 107.16}, "sites": [["Sr", "2e", 0.176, 0.25, 0.4004], ["Sr", "2e", 0.2295, 0.25, 0.9625], ["Al", "2e", 0.5078, 0.25, 0.7311], ["Ge", "2e", 0.6812, 0.25, 0.3031], ["P", "2e", 0.8235, 0.25, 0.8238]], "relaxed_in": "r²SCAN+rVV10", "starting_structure": "a calculated one from the Alexandria database"}, "values": {"conductivity_W_per_m_K": 2.6, "conductivity_by_axis_W_per_m_K": {"a": 1.8, "b": 4.4, "c": 1.6}, "principal_conductivities_W_per_m_K": [1.6, 1.9, 4.4], "isotopically_pure_conductivity_W_per_m_K": 2.7, "conductivity_in_100_nm_grains_W_per_m_K": 1.9, "conductivity_by_axis_within_one_100_nm_grain_W_per_m_K": {"a": 1.2, "b": 3.4, "c": 1.1}, "frequency_below_which_heat_is_carried_in_100_nm_grains_cm-1": {"50%": 62, "90%": 126}, "percent_of_heat_by_the_lowest_three_branches_in_100_nm_grains": 52, "lattice_thermal_diffusivity_mm2_per_s": 1.9, "isochoric_heat_capacity_MJ_per_m3_K": 1.36, "heat_carriers": {"median_free_path_nm": 23, "median_speed_km_per_s": 2.2, "median_lifetime_ps": 10, "percent_of_heat_capacity_that_carries_half_the_heat": 1.4}, "heat_carriers_along_the_best_direction": {"median_speed_km_per_s": 1.7, "median_lifetime_ps": 7.9, "percent_of_heat_capacity_that_carries_half_the_heat": 1.8}, "heat_carriers_along_the_worst_direction": {"median_speed_km_per_s": 1.4, "median_lifetime_ps": 15, "percent_of_heat_capacity_that_carries_half_the_heat": 0.4}, "frequency_below_which_heat_is_carried_cm-1": {"50%": 47, "90%": 114}, "percent_of_heat_by_frequency_cm-1": {"0 to 20": 9, "20 to 40": 34, "40 to 60": 18, "60 to 80": 14, "80 to 100": 10, "100 to 120": 6, "120 to 140": 4, "140 to 160": 2, "over 160": 3}, "percent_of_heat_by_branch": {"1": 16, "2": 23, "3": 25, "4": 5, "5": 4, "6": 4, "7 to 30": 23}, "modes_that_carry_the_most_heat": [{"branch": 3, "at": "q = (0, 1/15, 0)", "equivalent_wavevectors": 2, "frequency_cm-1": 28, "speed_km_per_s": 5.2, "lifetime_ps": 62, "percent_of_heat": 3.9}, {"branch": 3, "at": "q = (1/9, 1/15, 0)", "equivalent_wavevectors": 4, "frequency_cm-1": 34, "speed_km_per_s": 4.7, "lifetime_ps": 32, "percent_of_heat": 2.8}, {"branch": 3, "at": "q = (0, 0, 1/7)", "equivalent_wavevectors": 2, "frequency_cm-1": 22, "speed_km_per_s": 4.0, "lifetime_ps": 69, "percent_of_heat": 2.6}, {"branch": 2, "at": "q = (0, 1/15, 1/7)", "equivalent_wavevectors": 4, "frequency_cm-1": 20, "speed_km_per_s": 2.7, "lifetime_ps": 75, "percent_of_heat": 2.2}, {"branch": 2, "at": "q = (1/9, 0, 0)", "equivalent_wavevectors": 2, "frequency_cm-1": 13, "speed_km_per_s": 2.5, "lifetime_ps": 140, "percent_of_heat": 1.9}, {"branch": 1, "at": "q = (1/9, 0, 0)", "equivalent_wavevectors": 2, "frequency_cm-1": 12, "speed_km_per_s": 2.3, "lifetime_ps": 140, "percent_of_heat": 1.6}, {"branch": 3, "at": "q = (1/9, 0, −1/7)", "equivalent_wavevectors": 2, "frequency_cm-1": 24, "speed_km_per_s": 3.9, "lifetime_ps": 46, "percent_of_heat": 1.6}, {"branch": 2, "at": "q = (1/9, 1/15, −1/7)", "equivalent_wavevectors": 4, "frequency_cm-1": 21, "speed_km_per_s": 2.5, "lifetime_ps": 55, "percent_of_heat": 1.4}], "heat_capacity_weighted_anharmonic_linewidth_percent_of_frequency": 1.5, "cubic_forces_at_classical_thermal_displacements_percent_of_harmonic": 19, "four_phonon_percent_of_heat_carrying_phonons_scattering": 9, "tunnelling_percent_of_conductivity": 4}, "ground_state": {"method": "r²SCAN+rVV10", "program": "dft", "energy_above_hull_meV_per_atom": 47, "magnetic_order": "none"}, "notes_on_the_results": {"notes": ["The direction of the lowest principal value lies 17° from c.", "The conductivity would be 12% higher without four-phonon scattering, and 3% lower in the relaxation-time approximation.", "Our own correction for the longest sound waves, which phono3py's mesh samples poorly, gives 11% of the conductivity.", "The grains' walls are taken to scatter every phonon. The conductivity in grains includes 0.10 W/(m K) of tunnelling, which was calculated again with the walls' scattering added to the modes' widths. The values by axis within one grain include tunnelling.", "Tunnelling isn't calculated again for the mean values without four-phonon scattering and with one isotope of each element, but is held at 0.10 W/(m K).", "By the fitted force constants, the lowest optical mode at Γ is 64 cm⁻¹, moving the atoms mostly along b, with 68% of its kinetic energy on Sr (35% on Sr2 and 33% on Sr1), 12% on Ge and 12% on P; and the lowest mode of the waves that double the cell, at q = (0, 0, 1/2), is 35 cm⁻¹, moving the atoms mostly along a, with 48% of its kinetic energy on Sr (40% on Sr2), 28% on Ge, 12% on Al and 12% on P. Under 40 cm⁻¹ the fit can be off by tens of cm⁻¹, and can hide a weak instability. A mode can be low because its atoms are heavy, so these shares needn't show which atom is held most loosely.", "A separate calculation of its harmonic spectrum, by frozen waves, found no imaginary mode at its own wavevectors.", "The remaining notes are on the crystal's structure and ground state.", "In r²SCAN+rVV10, a gap as narrow as this crystal's is often half the real one, or less."]}, "run_times": {"this_property": ["Drawing of randomly displaced supercells: 1 s on 4 vCPUs (AMD EPYC).", "r²SCAN+rVV10 single point, 146 runs: from 14 s (30 atoms, 24 k-points) to 85 s (50 atoms, 18 k-points) on 16 vCPUs (AMD EPYC), summing to 65 min.", "r²SCAN DFPT permittivity and Born charges with their ground state (10 atoms, 84 k-points, 360-point k-mesh for the density and further k-points of its own for the field's response): 1.8 min on 16 vCPUs (AMD EPYC).", "phono3py and FourPhonon, phonon Boltzmann transport with three-phonon scattering and randomly sampled four-phonon processes, after a fit of force constants to given forces (10 atoms, 945 three-phonon q-points): 4.8 min on 16 vCPUs (AMD EPYC).", "Together these used 19 vCPU-hours."]}}